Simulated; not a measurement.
{"formula": "V3MnFe", "space_group": "C2/m", "property": "electric field gradients and quadrupole couplings", "method": {"name": "r²SCAN", "program": "dft", "known_error": "In our tests on 74 crystals, none a known magnet or with a U, 83 quadrupole couplings lay typically 10% from the measured ones, but small ones can be far off, and in four salts with nearly degenerate d orbitals Fe's Mössbauer splittings were mostly 1.6 to 3 times too large."}, "notes": ["The gradients are for atoms at rest. Vzz is the tensor's principal value of largest size. A coupling is the size of eQVzz/h, for the isotope's tabulated quadrupole moment Q (Stone, IAEA, INDC(NDS)-0833, 2021). A site's number counts its element's sites in the structure's order.", "The gradients are those of the magnetic state, whose order, uneven filling of the orbitals or slight distortion can give a site a gradient or an asymmetry that the structure's symmetry forbids. Where it makes a site's atoms differ, the largest is given. An NQR line leaves out the hyperfine field of that order, which would split it.", "The remaining notes are on the crystal's structure and ground state.", "r²SCAN puts the magnetic metals Cr, Fe and Co too low in energy beside many of their compounds, so one that has been made can seem unstable, most of all where that element is among its competing phases.", "r²SCAN can give a metal moments that are too large, or that the real one lacks, and can choose the wrong order."], "caution": "Some of these results are doubtful; see the notes after them.", "structure": {"cell": {"a": 8.804, "b": 4.092, "c": 7.048, "beta": 105.46}, "sites": [["V", "4i", 0.0561, 0, 0.3516], ["V", "4i", 0.2502, 0, 0.7535], ["V", "4i", 0.445, 0, 0.1482], ["Mn", "4i", 0.1503, 0, 0.049], ["Fe", "4i", 0.3507, 0, 0.4503]], "relaxed_in": "r²SCAN", "starting_structure": "a calculated one from the Alexandria database"}, "values": {"sites": {"V1": {"Vzz_1e21_V_per_m2": -0.99, "asymmetry": 0.21, "Vzz_axis": "along its bonds to Fe and V", "isotope": "51V", "quadrupole_coupling_size_MHz": 1.25, "highest_NQR_line_MHz": 0.266}, "V2": {"Vzz_1e21_V_per_m2": 0.38, "asymmetry": 0.26, "Vzz_axis": "towards a neighbouring V", "isotope": "51V", "quadrupole_coupling_size_MHz": 0.474, "highest_NQR_line_MHz": 0.101}, "V3": {"Vzz_1e21_V_per_m2": -0.8, "asymmetry": 0.15, "Vzz_axis": "along a (along its bonds to Mn and V)", "isotope": "51V", "quadrupole_coupling_size_MHz": 1.0, "highest_NQR_line_MHz": 0.215}, "Mn": {"Vzz_1e21_V_per_m2": 0.18, "asymmetry": 0.52, "isotope": "55Mn", "quadrupole_coupling_size_MHz": 1.45, "highest_NQR_line_MHz": 0.415}, "Fe": {"Vzz_1e21_V_per_m2": -0.94, "asymmetry": 0.17}}}, "ground_state": {"method": "r²SCAN", "program": "dft", "energy_above_hull_meV_per_atom": 112, "magnetic_order": "ferrimagnetic", "kind_of_order_is_decided_in_this_method": false}, "notes_on_the_results": {"notes": ["By Löwdin's projections, V1's d orbitals hold 4.03 electrons, and dxy + dx²−y² − (dxz + dyz)/2 − dz² is −0.03, with z along the axis of Vzz; V2's d orbitals hold 3.96 electrons, and dxy + dx²−y² − (dxz + dyz)/2 − dz² is −0.07, with z along the axis of Vzz; V3's d orbitals hold 4.02 electrons, and dxy + dx²−y² − (dxz + dyz)/2 − dz² is −0.01, with z along the axis of Vzz. These counts move charge from anions to cations, so they compare only between sites with like neighbours, and to about 0.03 electron. A positive imbalance makes Vzz more positive, but uneven p orbitals, which aren't counted, often outweigh it.", "At Mn and Fe, a coarser mesh of k-points may change the gradient by up to a quarter, or by 0.04 × 10²¹ V/m² where it is small.", "The remaining notes are on the crystal's structure and ground state.", "The magnetic order is undecided, since the lowest states are too close to rank with confidence."]}, "run_times": {"this_property": ["r²SCAN single point with electric field gradients, 2 runs (10 atoms, spin-polarised): 2.5 min (1,600 k-points) and 4.5 min (3,200 k-points) on 16 vCPUs (AMD EPYC).", "r²SCAN single point (10 atoms, 784 k-points, spin-polarised): 1.9 min on 16 vCPUs (AMD EPYC).", "Together these used 2.4 vCPU-hours."]}}